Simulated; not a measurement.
{"formula": "Pu7SeBr12", "space_group": "R-3", "property": "relaxed structure and formation energy", "method": {"name": "r²SCAN+U (U = 1 eV on Pu)", "program": "dft", "known_error": "On 18 oxides and halides of Np and Pu in our tests, each left out of the fit of its elements' energies, it missed measured formation enthalpies by 0.04 eV per atom on average, but, partly against estimated enthalpies, it put some halides 0.05 to 0.27 too low."}, "notes": ["A learned potential took the relaxation's first steps, and DFT finished it. No distortion of lower symmetry was looked for, except any that an order of spins or orbitals brings, so the crystal may be unstable against one.", "The values with spin–orbit coupling rest on a further run, with no atom moved and the spins started along c. All the others leave it out.", "The hull is built from a list of measured and predicted phases of these elements, in the same method. Most of those were relaxed by a learned potential and then loosely by DFT, which in a few left the potential's cell as it was.", "The energies of the metals with a U, and of O₂, F₂ and Cl₂, each have a shift that is fitted to measured formation enthalpies.", "The density takes Pu's mass number as 244.", "A label such as Pu1 counts that element's sites, in the structure's order.", "Our list of phases has no other structure of this formula, so none was compared.", "The moments on plutonium are the spins alone, without the orbital moment, which opposes the spin and is usually as large or larger. The real moments on plutonium, and their order, may be quite different, and in many such metals they vanish. With five 5f electrons plutonium's real moment is about 1 μB at most, and with six it is zero, so a larger spin here doesn't mean a larger real moment.", "Plutonium has no stable isotope, so this crystal is radioactive.", "Its two gaps alone don't show whether spin–orbit coupling has inverted the bands.", "The formation energy isn't corrected for spin–orbit coupling.", "r²SCAN+U can choose the wrong magnetic order, or give one to a crystal that really has none."], "caution": "Some of these results are doubtful; see the notes after them.", "values": {"formation_energy_eV_per_atom": -1.86, "energy_above_hull_meV_per_atom": 19, "band_gap_eV": 0.0, "states_at_fermi_level_per_eV_per_atom": 0.23, "unenhanced_sommerfeld_coefficient_mJ_per_K2_per_mol_of_atoms": 0.55, "density_g_per_cm3": 6.45, "volume_Å3_per_atom": 35.34, "magnetic_order": "ferromagnetic", "kind_of_order_is_decided_in_this_method": true, "net_moment_μB_per_formula_unit": 42.0, "band_gap_with_spin_orbit_eV": 0.08, "dimensions_of_bonding": 3, "is_polar": false, "nearest_neighbours_Å": {"Pu–Se": 2.95, "Pu–Br": 2.98}, "neighbours": {"Pu1": "6 Br at 3.02 Å [PuBr₆ octahedron, angles 86 to 94°]", "Pu2": "1 Se at 2.95 Å and 5 Br at 2.98 to 3.03 Å [PuSeBr₅ octahedron]", "Se": "6 Pu at 2.95 Å", "Br1": "3 Pu (1 at 2.98, 1 at 3.00 and 1 at 3.01 Å)", "Br2": "3 Pu (1 at 3.01, 1 at 3.02 and 1 at 3.03 Å)"}, "lowest_mixture_of_other_formulas": [{"formula": "PuBr2", "space_group": "P-3m1", "share_of_atoms": 0.9, "formation_energy_eV_per_atom": -1.874, "structure_is_from": "Alexandria"}, {"formula": "PuSe", "space_group": "Fm-3m", "share_of_atoms": 0.1, "formation_energy_eV_per_atom": -1.928, "structure_is_from": "the Materials Project"}], "energy_above_that_mixture_meV_per_atom": 19}, "structure": {"cell": {"a": 15.105, "c": 10.731}, "sites": [["Pu", "3a", 0, 0, 0], ["Pu", "18f", 0.0505, 0.1794, 0.3423], ["Se", "3b", 0, 0, 0.5], ["Br", "18f", 0.0218, 0.5889, 0.164], ["Br", "18f", 0.0489, 0.177, 0.8275]], "relaxed_in": "r²SCAN+U (U = 1 eV on Pu)", "before_relaxation": {"source": "a calculated one from the Alexandria database", "left_out_as_compressed": true, "compared_with": "the relaxed cell, which is over 3% larger"}}, "notes_on_the_results": {"notes": ["The states at the Fermi level are averaged over about 0.1 eV. Its bands overlap so little that this average may be what gives it most of them, so they and the Sommerfeld coefficient are only rough.", "Through its 6 Br, Pu1 shares edges with 6 Pu. Through its 1 Se and 5 Br, Pu2 shares edges with 6 Pu, and corners with 3 Pu (Pu–Se/Br–Pu 177 to 180°).", "The formation energy is relative to Pu's fitted energy, trigonal Se and solid Br₂.", "Occupations of the f shells' natural orbitals, out of 1 for each spin, with U = 1 eV on Pu: Pu1, majority 1.00, 0.99 × 2, 0.97 × 2, 0.95, 0.01 and minority 0.02 × 2, 0.01 × 3, 0.00 × 2; Pu2, majority 0.99 × 4, 0.98, 0.72, 0.04 and minority 0.02 × 3, 0.01 × 3, 0.00. These 5f orbitals are found without spin–orbit coupling, which would mix them, so the real states are combinations of them.", "The electrons with a U may settle in several states, and this is the lowest that a search found in this cell.", "Any gap is under 0.05 eV, as the valence and conduction bands touch or nearly do. They are at most 0.03 eV apart.", "The crystal comes out as a metal with its U, which suits insulators: a U favours moments, and an order of charges or orbitals that would open a gap can be missed."]}, "run_times": {"relaxation_and_ground_state": ["The learned potential PET-OMat, first guess at the structure, which DFT may not use (20 atoms): 7 s on 4 vCPUs (AMD EPYC).", "r²SCAN+U single point, 11 runs (spin-polarised): from 83 s (20 atoms, 3×3×3 k-mesh) to 29 min (40 atoms, 3×3×3 k-mesh, light settings) on 16 vCPUs (Intel Xeon), summing to 1.8 h.", "r²SCAN+U single point, 2 runs (spin-polarised, light settings): 43 min (80 atoms, 16 k-points) and 90 min (40 atoms, 32 k-points) on 32 vCPUs (Intel Xeon).", "r²SCAN+U single point, 2 runs (20 atoms, 2×2×2 k-mesh, spin-polarised, light settings): 2.1 to 3.0 min each on 4 vCPUs (Intel Xeon).", "r²SCAN+U search for the lowest filling of the orbitals, 2 runs (20 atoms, 4 k-points, spin-polarised, light settings): 2.7 to 14 min each on 4 vCPUs (Intel Xeon).", "r²SCAN+U relaxation, 4 runs (20 atoms, spin-polarised): from 9.4 min (4×4×4 k-mesh, 5 steps) to 24 min (162 k-points, 4 steps) on 16 vCPUs (Intel Xeon), summing to 65 min.", "r²SCAN+U single point, with its SCF unconverged (80 atoms, 16 k-points, spin-polarised, light settings): 28 min on 16 vCPUs (Intel Xeon).", "r²SCAN+U single point with band energies, 4 runs (20 atoms, 162 k-points, spin-polarised): from 2.8 min (bands at 38 k-points) to 11 min (bands at 85 k-points) on 16 vCPUs, summing to 27 min.", "r²SCAN+U single point with density of states (20 atoms, 3×3×3 k-mesh, 6×6×6 k-mesh for the density of states, spin-polarised): 3.6 min on 16 vCPUs (Intel Xeon).", "r²SCAN+U+SOC single point with density of states (20 atoms, 3×3×3 k-mesh, 6×6×6 k-mesh for the density of states): 19 min on 16 vCPUs (Intel Xeon).", "r²SCAN+U+SOC single point with band energies, 2 runs (20 atoms, 3×3×3 k-mesh): 19 min (bands at 13 k-points) and 86 min (with a search for the band edges over many further k-points) on 16 vCPUs (Intel Xeon).", "Together these used 168 vCPU-hours."]}}